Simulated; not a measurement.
{"formula": "BaAgSF", "space_group": "P4/nmm", "property": "point defect", "of": {"defect": "Ba on Ag's site"}, "method": {"name": "HSE06 supercell at one k-point, with the atoms held where r²SCAN left them after a search in PBEsol, and corrected for its size", "program": "VASP 6.6.1, with our DFT code for the band gap and the permittivities, and pydefect 0.10.1 for the correction"}, "notes": ["Charges from +1 to −1 were calculated, in a supercell of 48 atoms whose images lie 9.5 Å apart. There, at one mean-value k-point, away from Γ, VASP relaxed nine defect structures with PBEsol, and then, with r²SCAN, the best at each charge that the defect held. A relaxation stops, often at its first step in the second functional, once it is predicted to gain under 4 meV more in the first or 8 meV in the second, and that gain is counted. One that runs out of steps may have up to 50 meV left. The size correction (after Kumagai and Oba) uses a static permittivity of 12.3 to 17.7 by axis.", "Only the nearest neighbours are listed, so longer bonds may be left out.", "The remaining notes are on the crystal's structure and ground state.", "r²SCAN puts Cu's and Ag's filled d levels too high, so such a compound's gap is typically 0.6 to 1.1 eV too narrow, and can close."], "caution": "Some of these results are doubtful; see the notes after them.", "values": {"host_band_gap_eV": 2.52, "stable_charges": [1, 0], "further_charges_may_be_stable": true, "transition_levels": [{"charges": "+1/0", "above_valence_band_eV": 2.5, "below_conduction_band_eV": 0.02, "kind": "shallow donor"}]}, "structure": {"origin_choice": 2, "cell": {"a": 4.245, "c": 9.37}, "sites": [["Ag", "2a", 0.75, 0.25, 0], ["Ba", "2c", 0.25, 0.25, 0.3339], ["S", "2c", 0.25, 0.25, 0.8239], ["F", "2b", 0.75, 0.25, 0.5]], "relaxed_in": "r²SCAN", "starting_structure": "a calculated one from the Materials Project"}, "ground_state": {"method": "r²SCAN", "program": "our DFT code", "energy_above_hull_meV_per_atom": 0, "magnetic_order": "none"}, "notes_on_the_results": {"notes": ["VASP then ran HSE06 on four of the defect's structures and on the perfect cell, with the atoms held. Those are the states that were stable in r²SCAN or might become so, and the hybrid hasn't tested any other charge. The valence-band top is the perfect cell's highest level, moved by r²SCAN's step from its k-point to the true top, and the gap of 2.5 eV is HSE06's by our DFT code.", "As the Fermi level rises through the gap, the defect's charge goes from +1 to 0. (+1/0) is shallow: no deeper state of its electron was found, and a hydrogen-like model with a calculated band mass of 0.42 free-electron masses binds it by roughly 0.023 eV. No negative state was found to be stable in the gap (but no starting structure put a second electron into the first one's distortion).", "Counting from the valence-band top, the study from r²SCAN's energies, in the same gap, has (+1/0) at 2.28 eV. That study's energy at a charge of 0 isn't plain r²SCAN's, whose self-interaction tends to spread a carrier. The trapped electron's energy is taken from its orbital, as calculated in the same structure without that carrier. Not all of that study's levels are settled.", "At a charge of +1, it has 4 S at 2.86 to 2.97 Å and 3 Ag at 3.26 to 3.49 Å, where Ag had 4 S at 2.69 Å and 4 Ag at 3.00 Å (of which 1 Ag is now 3.69 Å away), and lies 0.4 Å off the site, and 3 Ag atoms have moved 0.8 to 1.0 Å off their sites.", "A shallow level's depth isn't the hybrid's own, since the model takes its mass and permittivity from the study in r²SCAN. HSE06 often makes so wide a gap too narrow, by a few tenths of an eV or, in the widest, by over 2 eV, so levels may lie further from one edge or both than is given, and one just inside the true gap may be missed."], "on_the_method": {"known_error": "This sort of defect wasn't checked systematically, but donors' levels deeper than 0.1 eV were 0.3 eV from measured ones on average, and anion vacancies' 0.5 eV."}}, "run_times": {"this_property": ["Our DFT code, r²SCAN single point (8 atoms, 64 k-points): 4 s on 4 vCPUs (Intel Xeon 6975P-C).", "Our DFT code, HSE06 single point (8 atoms, 64 k-points): 10 s on 16 vCPUs (AMD EPYC).", "Our DFT code, r²SCAN single point with band energies (8 atoms, 147 k-points, bands at 4 k-points): 12 s on 4 vCPUs (Intel Xeon Platinum 8259CL).", "Our DFT code, r²SCAN DFPT Γ-point phonons, permittivity and Born charges with their ground state (8 atoms, 100 k-points, further k-points of its own for the field's response): 27 s on 16 vCPUs (AMD EPYC).", "pydefect, finite-size charge corrections, 18 runs: 2 to 4 s each on 4 vCPUs, summing to 46 s.", "Its runs, timed or not, include those on the perfect crystal, and the semilocal search for the defect's structures."]}}